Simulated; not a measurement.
{"formula": "SrRhSbO6", "space_group": "P312", "property": "magnetic ordering temperature, exchange couplings and magnons", "method": {"name": "r²SCAN fit to collinear orders' energies, with a classical Monte Carlo", "program": "The DFT code and UppASD 6.0.2", "known_error": "On insulators in our tests, it came within a quarter of the measured ordering temperature for 8 of 17, and was mostly too high."}, "notes": ["The couplings are from the energies of collinear orders, with the relaxed crystal held. 16 runs were made, in cells of up to 36 atoms. The k-meshes have 36 to 80 points.", "The magnons are from linear spin-wave theory without anisotropy.", "The Curie–Weiss temperature is much rougher than an ordering temperature, and can have the wrong sign where couplings compete.", "A coupling's neighbours are the number of such pairs that an atom of its first site has, on average.", "With the same couplings, quantum spins S would have mean-field and Curie–Weiss temperatures (S + 1)/S times as large as these classical ones.", "The values leave out spin–orbit coupling.", "The remaining notes are on the crystal's structure and ground state.", "The ground state's two gaps alone don't show whether spin–orbit coupling has inverted the bands.", "The magnetic orders were compared without spin–orbit coupling, which is strong on Rh, and can change which is lowest.", "r²SCAN can choose the wrong magnetic order, or give one to a crystal that really has none."], "caution": "The crystal's structure or ground state is in some doubt; see the notes after the results.", "values": {"neel_temperature_K": 80, "mean_field_temperature_K": 119, "curie_weiss_temperature_K": 103, "model_keeps_the_order": true, "magnon_bandwidth_meV": 45, "fastest_magnon_speed_km_per_s": 4.5, "slowest_magnon_speed_km_per_s": 1.6, "mean_spins_with_what_they_induce_μB": {"Rh": 2.0}, "chief_couplings": [{"pair": "Rh–Rh", "distance_Å": 5.23, "neighbours": 6, "spins": "parallel", "J_meV": 4.78}, {"pair": "Rh–Rh", "distance_Å": 5.39, "neighbours": 2, "spins": "opposed", "J_meV": 0.35}, {"pair": "Rh–Rh", "distance_Å": 7.51, "neighbours": 6, "spins": "opposed", "J_meV": -0.45}]}, "structure": {"cell": {"a": 5.234, "c": 5.391}, "sites": [["Sr", "1a", 0, 0, 0], ["Rh", "1d", "1/3", "2/3", 0.5], ["Sb", "1f", "2/3", "1/3", 0.5], ["O", "6l", 0.0049, 0.3805, 0.2962]], "relaxed_in": "r²SCAN", "starting_structure": "a calculated one from the Alexandria database"}, "ground_state": {"method": "r²SCAN", "program": "dft", "energy_above_hull_meV_per_atom": 82, "magnetic_order": "antiferromagnetic"}, "notes_on_the_results": {"notes": ["They are fitted to E = −Σ J e·e over pairs of unit vectors, so a positive J favours parallel spins. There are 5 couplings, out to 9.1 Å, which take in those of longer bonds. Of the couplings, 2 are too small to tell from none, and taken as none. The fit misses the energies by 0.20 meV per spin, where those energies span 21 meV per spin.", "All of one atom's couplings add up to: Rh +30.7 meV. In such a sum each counts as positive where it favours this order. In the model, parallel spins lie 2.0 meV per spin above this order, with the structure held.", "In the model this order is stable against every small turn, so no spiral, canting or other order lies lower.", "The remaining notes are on the crystal's structure and ground state.", "Without a U, the gap in r²SCAN of a compound with moments on an open d shell can be several times too narrow."]}, "run_times": {"this_property": ["r²SCAN single point, 2 runs (18 atoms, 75 k-points, spin-polarised): 20 to 22 s each on 4 vCPUs (AMD EPYC).", "r²SCAN single point, 14 runs (spin-polarised): from 13 s (18 atoms, 80 k-points) to 40 s (36 atoms, 54 k-points) on 16 vCPUs (AMD EPYC), summing to 6.1 min.", "UppASD, classical Heisenberg Monte Carlo temperature scan with the model's ground state and spin waves (2 spins and 14 couplings per cell, supercells of some thousands of spins): 23 s on 16 vCPUs (Intel Xeon).", "Together these used 1.8 vCPU-hours."]}}